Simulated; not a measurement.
{"formula": "Li2Te", "space_group": "Fm-3m", "property": "quasiparticle band gap", "method": {"name": "G₀W₀ from r²SCAN, without phonons or spin–orbit coupling, but for the values that name the coupling", "program": "dft", "known_error": "In our tests on 16 semiconductors with heavy atoms, none an oxide, G₀W₀ from r²SCAN missed the measured band gap by 0.2 eV on average without spin–orbit coupling, and by 0.13 with it."}, "notes": ["For the gap with spin–orbit coupling, each band edge is moved as the coupling moves it in r²SCAN.", "Excitons absorb light below this gap: by some tens of meV in a covalent semiconductor, by up to several tenths of an eV in an oxide, and by 1 to 4 eV where molecular ions or separate groups, such as NO₂⁻ or VO₄³⁻, hold them.", "The DFT code gives the quasiparticle levels, and our own scripts extrapolate them in plane waves and k-points and interpolate them onto a denser mesh of k-points."], "caution": "The crystal's structure or ground state is in some doubt; see the notes after the results.", "values": {"band_gap_eV": 4.18, "gap_type": "indirect", "valence_top_at": "Γ", "conduction_bottom_at": "X", "least_direct_gap_eV": 4.95, "least_direct_gap_at": "Γ", "numerical_error_eV": 0.07, "quasiparticle_weight_at_valence_top": 0.79, "quasiparticle_weight_at_conduction_bottom": 0.82, "gap_between_the_same_states_in_r²SCAN_eV": 2.94, "gap_between_the_same_states_with_bare_exchange_eV": 8.2, "band_gap_with_spin_orbit_eV": 3.92, "least_direct_gap_with_spin_orbit_eV": 4.69}, "structure": {"cell": {"a": 6.512}, "sites": [["Li", "8c", 0.25, 0.25, 0.25], ["Te", "4a", 0, 0, 0]], "relaxed_in": "r²SCAN", "starting_structure": "a measured one from the Crystallography Open Database"}, "ground_state": {"method": "r²SCAN", "program": "dft", "energy_above_hull_meV_per_atom": 0, "band_gap_eV": 2.94, "band_gap_with_spin_orbit_eV": 2.68, "magnetic_order": "none"}, "notes_on_the_results": {"notes": ["On 64 k-points, with the screening and the empty bands cut off at 100 eV, G₀W₀'s gap is an unconverged 3.88 eV. Extrapolating the mesh, from 27 and 64 points, changes that by +0.06 eV. Extrapolating the basis, by runs with harder PAW files and cutoffs of up to 400 eV on a coarser mesh, and by a remainder that is fitted to higher cutoffs in small cells, changes it by +0.25 eV. The numerical error is about ±0.07 eV, mostly from the basis.", "The remaining notes are on the crystal's structure and ground state.", "Learned potentials relaxed some other structures of this formula and put them higher, and DFT didn't calculate them, so one may still be lower."]}, "run_times": {"this_property": ["G₀W₀@r²SCAN quasiparticle energies with their ground state, 6 runs (3 atoms): from 5 s (3×3×3 k-mesh, 168 bands, 100 eV screening cutoff) to 21 s (2×2×2 k-mesh, 1,265 bands, 400 eV screening cutoff) on 4 vCPUs (AMD EPYC), summing to 55 s.", "r²SCAN single point with band energies (3 atoms, 5×5×5 k-mesh, bands at 7 k-points): 3 s on 4 vCPUs (AMD EPYC).", "r²SCAN+SOC single point with band energies (3 atoms, 5×5×5 k-mesh, with a search for the band edges over many further k-points): 6 s on 4 vCPUs (AMD EPYC).", "Together these used 4.3 vCPU-minutes."]}}